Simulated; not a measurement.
{"material": "amorphous Al₀.₇P₀.₃O₁.₈ on InAs", "family": "amorphous insulators on silicon, germanium and other cubic channels", "design": {"channel": "InAs", "host": "Al", "guest": "P", "share": 0.3, "nitrogen": 0}, "what": "one cell of amorphous Al₀.₇P₀.₃O₁.₈", "formula": "Al28O72P12", "method": "Quenched from the melt with the learned potential PET-MAD, which also gave the vibrations, and relaxed with its cell in r²SCAN (our DFT code). The gap with vibrations is from one snapshot, so its difference from the gap at rest is noisy. A gap is at Γ. It passes over one filled level for every 20 anions, and up to as many empty ones that are spread over fewer than ten atoms. The optical permittivity is from r²SCAN in VASP.", "check_against_measurements": {"summary": "This method failed its check, against internal photoemission from one group on 12 channels and photoemission from seven groups on silicon. Between channels, a change in the insulator's conduction edge over the channel's valence edge was 0.68 eV off (root mean square), where 0.5 was allowed and predicting no change gives 0.70. A change of insulator was 0.69 eV off for electrons, against 0.64, and 0.87 for holes, against 0.92. Without silica, both were about twice as far off as predicting no change. Against internal photoemission, the conduction edges of insulators other than silica lay 0.5 eV too low on silicon, on average, and 0.5 eV too high on germanium. Barriers for holes were 0.7 eV too high on average, and Al₂O₃'s and HfO₂'s on silicon 0.9 to 2.3 eV too high. Nine of the alloy channels weren't compared, SiGe among them. The channel's gap, which the barrier for electrons subtracts, is unchecked, as are the density, the permittivity and the bonds.", "properties": {}}, "caveats": ["By our own rule, a cell is partly crystallised if its cations' strongest Bragg peak is over half a perfect crystal's. Glassy ones have 0.15 to 0.4 of it, and some lie between.", "The hybrid's gaps of these glasses can miss those of real films by about 2 eV either way. Silica's is 9.9 eV against a measured 8.9 (Afanas'ev and Stesmans, 2000)."], "quench_ps": 13.8, "partly_crystallised": false, "density_g_cm3": 2.327, "optical_permittivity_zz": 2.208, "gap_ev": {"r2scan": 4.808, "hse06": 5.887, "dielectric_dependent_pbe0": 8.696, "dielectric_dependent_pbe0_with_vibrations": 8.535}, "cations": {"Al": {"anions_around": 4.179, "median_bond_angstrom": 1.774}, "P": {"anions_around": 4.0, "median_bond_angstrom": 1.524}}, "largest_force_left_ev_angstrom": 0.033, "structure_from_learned_potential": {"lattice_angstrom": [[11.761, 0.0, 0.0], [0.0, 11.761, 0.0], [0.0, 0.0, 11.761]], "sites_fractional": [["O", 0.229, 0.8669, 0.7086], ["O", 0.7007, 0.1399, 0.4672], ["O", 0.4828, 0.7796, 0.0998], ["O", 0.5588, 0.2461, 0.5815], ["Al", 0.028, 0.0203, 0.5128], ["Al", 0.3791, 0.7238, 0.9978], ["Al", 0.2137, 0.8413, 0.5593], ["Al", 0.5627, 0.4652, 0.1534], ["O", 0.5546, 0.0282, 0.9662], ["O", 0.8472, 0.1349, 0.3154], ["O", 0.4936, 0.6293, 0.9516], ["Al", 0.5196, 0.9178, 0.6193], ["O", 0.0931, 0.5037, 0.3885], ["O", 0.0343, 0.7374, 0.7358], ["O", 0.5697, 0.3507, 0.2558], ["P", 0.0865, 0.2094, 0.058], ["Al", 0.251, 0.7922, 0.2326], ["O", 0.7675, 0.7073, 0.0323], ["O", 0.0138, 0.7125, 0.0567], ["Al", 0.5655, 0.1048, 0.8299], ["O", 0.9802, 0.2084, 0.1331], ["Al", 0.6538, 0.5134, 0.7167], ["O", 0.023, 0.0054, 0.7751], ["Al", 0.6429, 0.668, 0.945], ["O", 0.3518, 0.4684, 0.8771], ["O", 0.6571, 0.6365, 0.6326], ["Al", 0.1118, 0.6511, 0.4113], ["O", 0.6636, 0.5504, 0.8593], ["O", 0.5252, 0.4373, 0.7378], ["O", 0.9683, 0.6843, 0.4627], ["O", 0.2597, 0.9478, 0.4649], ["O", 0.1116, 0.2578, 0.7586], ["O", 0.7352, 0.9591, 0.355], ["Al", 0.8464, 0.6697, 0.3798], ["O", 0.4939, 0.2243, 0.8133], ["O", 0.4133, 0.8198, 0.6164], ["O", 0.5119, 0.1897, 0.3816], ["O", 0.7659, 0.42, 0.6786], ["O", 0.0823, 0.3146, 0.9809], ["Al", 0.46, 0.3027, 0.6954], ["P", 0.7907, 0.1722, 0.8931], ["P", 0.8466, 0.3475, 0.7475], ["O", 0.7476, 0.1586, 0.0145], ["P", 0.267, 0.5561, 0.8361], ["O", 0.8889, 0.2441, 0.6815], ["O", 0.0817, 0.0222, 0.3735], ["O", 0.4072, 0.2281, 0.204], ["O", 0.7055, 0.9284, 0.121], ["P", 0.7179, 0.7418, 0.5838], ["O", 0.8114, 0.5281, 0.3504], ["P", 0.5251, 0.2307, 0.2528], ["Al", 0.0797, 0.3739, 0.845], ["P", 0.5701, 0.153, 0.4959], ["O", 0.7028, 0.5128, 0.166], ["O", 0.7324, 0.7263, 0.4549], ["O", 0.6008, 0.1422, 0.1964], ["O", 0.0843, 0.1303, 0.5958], ["Al", 0.8917, 0.6768, 0.1187], ["Al", 0.2681, 0.2351, 0.2551], ["O", 0.3144, 0.63, 0.7399], ["P", 0.1231, 0.3799, 0.4015], ["Al", 0.7207, 0.8492, 0.2517], ["O", 0.3869, 0.7531, 0.288], ["Al", 0.9823, 0.7507, 0.6008], ["O", 0.5992, 0.7678, 0.2733], ["O", 0.1381, 0.3509, 0.5261], ["O", 0.8783, 0.935, 0.9663], ["P", 0.2115, 0.0072, 0.359], ["O", 0.1863, 0.7035, 0.5251], ["O", 0.8774, 0.0311, 0.4991], ["O", 0.5216, 0.0391, 0.5275], ["Al", 0.5057, 0.4811, 0.8962], ["Al", 0.9255, 0.2507, 0.2617], ["O", 0.141, 0.7189, 0.2878], ["O", 0.7735, 0.3016, 0.8559], ["Al", 0.0915, 0.8679, 0.7665], ["O", 0.7161, 0.1034, 0.8125], ["O", 0.028, 0.3027, 0.3532], ["O", 0.2321, 0.3556, 0.3323], ["Al", 0.0059, 0.1497, 0.7322], ["Al", 0.6491, 0.0635, 0.0792], ["P", 0.491, 0.7218, 0.2181], ["Al", 0.7642, 0.8554, 0.995], ["Al", 0.1372, 0.7528, 0.9994], ["Al", 0.5239, 0.9001, 0.8875], ["O", 0.5243, 0.9784, 0.758], ["O", 0.917, 0.1505, 0.8788], ["O", 0.649, 0.8498, 0.6019], ["O", 0.3992, 0.8194, 0.8774], ["Al", 0.186, 0.2495, 0.6246], ["O", 0.328, 0.2721, 0.6413], ["O", 0.2384, 0.9417, 0.2514], ["Al", 0.3444, 0.7778, 0.7392], ["O", 0.1916, 0.2205, 0.1326], ["O", 0.261, 0.7762, 0.0844], ["O", 0.5335, 0.4123, 0.0231], ["O", 0.942, 0.4162, 0.8002], ["Al", 0.0072, 0.9919, 0.9284], ["O", 0.8213, 0.3509, 0.2355], ["O", 0.1092, 0.8739, 0.9177], ["O", 0.2453, 0.6466, 0.9343], ["O", 0.0933, 0.0961, 0.9962], ["P", 0.8107, 0.4793, 0.2293], ["O", 0.2643, 0.1256, 0.3539], ["O", 0.8381, 0.7507, 0.2488], ["P", 0.7941, 0.0615, 0.4061], ["O", 0.0562, 0.8857, 0.5686], ["O", 0.6456, 0.8168, 0.9044], ["O", 0.1552, 0.4967, 0.8113], ["O", 0.834, 0.7579, 0.6375], ["O", 0.9082, 0.5346, 0.1634], ["O", 0.4935, 0.5914, 0.2032]]}, "structure_after_r2scan": {"lattice_angstrom": [[11.759, -0.061, -0.043], [-0.061, 11.576, -0.085], [-0.043, -0.085, 11.95]], "sites_fractional": [["O", 0.2259, 0.8668, 0.7142], ["O", 0.7014, 0.1392, 0.468], ["O", 0.4836, 0.7842, 0.0995], ["O", 0.5571, 0.2507, 0.575], ["Al", 0.0274, 0.0187, 0.5134], ["Al", 0.3805, 0.7258, 0.9987], ["Al", 0.2238, 0.8427, 0.5646], ["Al", 0.5611, 0.4632, 0.1498], ["O", 0.5564, 0.0292, 0.9626], ["O", 0.8487, 0.1346, 0.3188], ["O", 0.4945, 0.6292, 0.9531], ["Al", 0.5152, 0.9175, 0.6168], ["O", 0.091, 0.5067, 0.391], ["O", 0.0275, 0.7343, 0.7308], ["O", 0.5633, 0.3509, 0.2536], ["P", 0.0864, 0.2112, 0.0615], ["Al", 0.2521, 0.7941, 0.2326], ["O", 0.7689, 0.7067, 0.0341], ["O", 0.0164, 0.7105, 0.0592], ["Al", 0.5683, 0.1033, 0.8273], ["O", 0.9778, 0.2072, 0.1314], ["Al", 0.6538, 0.513, 0.7188], ["O", 0.0236, 0.0051, 0.7773], ["Al", 0.6442, 0.666, 0.9475], ["O", 0.3521, 0.4658, 0.8772], ["O", 0.6599, 0.6352, 0.6346], ["Al", 0.1134, 0.6561, 0.4118], ["O", 0.6634, 0.5484, 0.8602], ["O", 0.5235, 0.4383, 0.737], ["O", 0.969, 0.6899, 0.4604], ["O", 0.2608, 0.9522, 0.4695], ["O", 0.1118, 0.2597, 0.7592], ["O", 0.7339, 0.9571, 0.3537], ["Al", 0.8473, 0.6706, 0.3779], ["O", 0.4965, 0.2219, 0.8041], ["O", 0.4011, 0.8235, 0.6161], ["O", 0.5152, 0.1851, 0.378], ["O", 0.7673, 0.4203, 0.683], ["O", 0.0838, 0.3161, 0.9843], ["Al", 0.4592, 0.302, 0.6909], ["P", 0.7925, 0.1717, 0.8945], ["P", 0.8464, 0.3472, 0.7516], ["O", 0.7487, 0.1608, 0.0136], ["P", 0.2681, 0.5552, 0.8392], ["O", 0.8882, 0.2425, 0.6853], ["O", 0.0808, 0.0175, 0.3767], ["O", 0.4026, 0.2193, 0.2069], ["O", 0.7079, 0.9299, 0.1186], ["P", 0.7153, 0.7402, 0.5785], ["O", 0.8197, 0.5255, 0.3461], ["P", 0.5221, 0.2275, 0.2514], ["Al", 0.0791, 0.373, 0.85], ["P", 0.5702, 0.1533, 0.4932], ["O", 0.7004, 0.5127, 0.1704], ["O", 0.7292, 0.7147, 0.4532], ["O", 0.5986, 0.141, 0.1927], ["O", 0.0816, 0.1313, 0.5973], ["Al", 0.8931, 0.6754, 0.1189], ["Al", 0.2661, 0.2376, 0.2604], ["O", 0.314, 0.6295, 0.7445], ["P", 0.1238, 0.3821, 0.4021], ["Al", 0.7222, 0.85, 0.2463], ["O", 0.3888, 0.7552, 0.2841], ["Al", 0.9788, 0.755, 0.5979], ["O", 0.6009, 0.7676, 0.2693], ["O", 0.1355, 0.3515, 0.5247], ["O", 0.8807, 0.9363, 0.9664], ["P", 0.2112, 0.0091, 0.365], ["O", 0.1926, 0.7048, 0.5233], ["O", 0.8769, 0.0281, 0.4979], ["O", 0.5202, 0.039, 0.5268], ["Al", 0.5069, 0.4786, 0.8954], ["Al", 0.9257, 0.2493, 0.2601], ["O", 0.1423, 0.7214, 0.2889], ["O", 0.7725, 0.3013, 0.8563], ["Al", 0.0882, 0.8646, 0.7671], ["O", 0.719, 0.0988, 0.8144], ["O", 0.0311, 0.3025, 0.3485], ["O", 0.2351, 0.3617, 0.3373], ["Al", 0.0059, 0.1491, 0.7322], ["Al", 0.6495, 0.065, 0.0765], ["P", 0.4914, 0.7231, 0.2139], ["Al", 0.7672, 0.8557, 0.9954], ["Al", 0.1383, 0.7535, 0.0013], ["Al", 0.5276, 0.8983, 0.8854], ["O", 0.5279, 0.9729, 0.7563], ["O", 0.9191, 0.1521, 0.8814], ["O", 0.6397, 0.8451, 0.5914], ["O", 0.4007, 0.8195, 0.8781], ["Al", 0.1828, 0.2527, 0.6247], ["O", 0.3255, 0.2724, 0.64], ["O", 0.2424, 0.945, 0.2582], ["Al", 0.3418, 0.7799, 0.7429], ["O", 0.1881, 0.2264, 0.1396], ["O", 0.262, 0.7799, 0.0856], ["O", 0.5348, 0.4094, 0.0199], ["O", 0.942, 0.4161, 0.8068], ["Al", 0.0088, 0.9939, 0.9279], ["O", 0.8185, 0.3459, 0.2314], ["O", 0.1072, 0.8709, 0.9165], ["O", 0.2475, 0.647, 0.9369], ["O", 0.0971, 0.096, 0.9995], ["P", 0.8106, 0.4764, 0.2265], ["O", 0.2585, 0.1321, 0.3618], ["O", 0.8392, 0.7505, 0.2481], ["P", 0.7943, 0.0607, 0.4065], ["O", 0.0592, 0.8865, 0.5716], ["O", 0.6485, 0.8153, 0.9053], ["O", 0.1546, 0.497, 0.8151], ["O", 0.831, 0.7695, 0.6287], ["O", 0.9063, 0.5298, 0.1573], ["O", 0.4905, 0.5913, 0.1959]]}, "run_times": ["r²SCAN and HSE06 on the channel's crystal in our DFT code (8 atoms): 52 s on 16 vCPUs (AMD EPYC).", "melt, quench and vibrations of the glass with PET-MAD, 6 runs (112 atoms): 2,508 to 2,716 s each on 4 vCPUs (AMD EPYC).", "r²SCAN relaxation of the glass in our DFT code, 6 runs (112 atoms): 93 to 296 s each on 16 vCPUs (AMD EPYC, Intel Xeon).", "levels of the glass in our DFT code, once with HSE06 and twice with dielectric-dependent PBE0, 6 runs (112 atoms): 156 to 320 s each on 16 vCPUs (AMD EPYC).", "melt and quench of the insulator on the channel with PET-MAD, 10 runs (279 atoms): 1,210 to 2,333 s each on 16 vCPUs (AMD EPYC).", "r²SCAN relaxation of the stack in our DFT code, 10 runs (279 atoms): 258 to 650 s each on 16 vCPUs (AMD EPYC, Intel Xeon)."]}